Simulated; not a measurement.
{"title": "Solution and diffusion of H in amorphous W₄N", "host": "amorphous W₄N", "guest": "H", "method": "Plane-wave PAW DFT in VASP 6.6.1, as means over periodic cells of 100 to 120 atoms that learned potentials quenched. The learned potential PET-MAD-S 1.6 mapped the guest's sites and hops. r²SCAN chose among them, and relaxed the lowest site and the highest saddle. PBEsol and RPBE are single points on those structures, scaled to their own volumes of the host, and may themselves prefer others. The searches, relaxations and vibrations used 400 eV, the k-point (¼, ¼, ¼), Gaussian smearing of 0.15 eV and, for most elements, cheaper PAW files. The final single points used 500 eV, a shifted 2×2×2 mesh and smearing of 0.1 eV, extrapolated to none, with the files H_GW, N_GW_new, W_sv. Atoms were moved without spin. r²SCAN's final run was repeated from starting moments for the glass alone, and for another structure if that or a rough test of its own gained over 0.01 eV. The lower counts, and the other methods have no spin. r²SCAN favours moments, so a few μB in a cell needn't mean that the real glass is magnetic. The potential's own forces on the glass alone were subtracted from it, and we added weak springs against the glass's rearrangements, which it puts too low. Sites and tops were ranked by DFT's single points, less the potential's estimate of their further relaxation, and it also chose the steps of DFT's relaxations. The highest saddle was converged on DFT's forces, has a negative curvature along its mode, and was relaxed to both sides. The energies of the other sites and tops are r²SCAN's single points at structures that the potential relaxed, and so are too high, and can lie over the converged saddle. The chain's neighbours and jumps are all the potential's, and its sample of places is spread evenly over the potential's ranking.", "lab_check": "This sort of case hasn't been checked against measurements. For H in metallic glasses, the same calculation mostly gave barriers that were too high, by 30 to 80%, and too low a D.", "known_errors": "Six cells with H, O or F were repeated in r²SCAN in four ways: on a 3×3×3 mesh, at 600 eV with more exact PAW files, relaxed on the final settings, and in a second program (our DFT code). The activation energy of diffusion moved by at most 0.08 eV or 6%, and the solution energy by at most 0.03 eV or 14% for H, and 0.11 eV or 3% for O and F. The search can err by more. A harder map, from another seed, changed neither energy in three cells with H. In six with O or F it left the solution energy alone, and changed the activation energy by −7 to +3%, or once by −13% through a fall of the glass's own. In three with Cl it moved the solution energy by −0.9 to +0.2 eV (up to 70%), and the activation energy by −8 to +39%. Relaxing four more sites in DFT gave a lower total energy in 2 of 12 cells with O or F, by 8 and 24% of the activation energy, perhaps through falls of the glass's own. No other guest had these tests. They came before a further search, with the guest in each host atom's place, which a cell names if it had it. Between the cells of one glass, the activation energy of diffusion has a standard deviation of about 15%. The solution energy's is 0.06 eV for H in alloys and 0.2 eV in nitrides and carbides (of a typical 0.4 eV), 0.2 to 0.3 eV for N, O and F (about 10%), 0.3 to 0.4 eV for B, C and Cl (35 to 50%), and 0.2, 0.45 and 0.7 eV for He, S and Ar (about 20%). Br's is 0.7 eV, as large as its typical value. A smaller difference between two hosts may be chance.", "the_host": {"cells": "3 periodic cells with no surface, chosen from four or five for a low energy and no strong Bragg peak, though so small a cell can be partly ordered or demixed. Learned potentials quenched them from the melt (NEP89, under 1 GPa, at about 200 and 600 K/ps; PET-MAD-S 1.6 at about 1000 K/ps), with springs to keep hot anions from pairing. The learned PET-MAD-S 1.6 annealed each briefly and kept whichever of 550 or more local disturbances, swaps of unlike atoms among them, lowered it, and r²SCAN relaxed it to about zero stress, in our DFT code, which also gave its density and modulus. Such a glass can still settle further, and a deposited film can be more porous, less pure or crystalline.", "atoms_in_a_cell": {"N": 20, "W": 80}, "density_g_cm3": 17.42, "rough_bulk_modulus_GPa": 300.0}, "definitions": "The guest is one added, neutral atom in a cell of fixed size. No atom is taken out, so a slow reaction with the film could end lower. Its solution energy is that of the lowest site found, over the glass and one atom's share of H₂ gas, in the same method. The activation energy of permeation is that of the highest saddle on the lowest chain of hops found that repeats without end, in whichever direction is easiest, from the same zero, and can be negative. That of diffusion is the difference of the two. Both are for a dilute guest that has found the lowest site, with no pores, surfaces or other guests, and none of the three includes vibrations. A chain restores the glass once in each period, so any easier way that leaves it changed, as by trading places with its atoms, is missed. Sites at which the potential shows that the glass has had a fall of its own aren't used. Where DFT still finds that the glass's moves at the site or the saddle lower it without the guest, that energy counts from the lower glass. The guest's own damage can hide such a fall, and none is taken out of the total energies of the chain and the other places. Vibrations are the guest's own, harmonic, with the host held, and at the saddle the two highest count. All three can be real there, since the unstable mode also moves the host. A zero-point term is to be added to its energy. D can be off by several orders of magnitude, and by most when cold. It's the chain's mean squared jump times the quantum harmonic rate from the lowest site over the highest saddle, with no tunnelling, no other sites filled and no other saddles. Its mean over the cells is geometric. A partial volume comes from the rise in pressure and the host's rough bulk modulus, and so does the estimated change at a relaxed volume, which isn't included in any value. Neighbours are at most 15% farther than the nearest atom, or 28% once each distance is divided by the sum of the two covalent radii. atoms_near gives the x, y and z from the guest, in Å, of the atoms within 3.4 Å. Charges are Bader's.", "means_over_the_cells": {"solution_energy_eV": {"r²SCAN": -0.23, "PBEsol": -0.38, "RPBE": -0.06}, "activation_energy_of_permeation_eV": {"r²SCAN": 0.71, "PBEsol": 0.56, "RPBE": 0.82}, "activation_energy_of_diffusion_eV": {"r²SCAN": 0.94, "PBEsol": 0.94, "RPBE": 0.88}, "zero-point_terms_eV": {"r²SCAN": {"solution_energy": 0.07, "activation_energy_of_permeation": 0.08, "activation_energy_of_diffusion": 0.02}}, "log10_of_D_in_m²_per_s": {"25 °C": {"r²SCAN": -23.1, "PBEsol": -23.1, "RPBE": -22.0, "spread": 1.1}, "100 °C": {"r²SCAN": -19.7, "PBEsol": -19.8, "RPBE": -18.9, "spread": 0.9}, "400 °C": {"r²SCAN": -13.8, "PBEsol": -13.9, "RPBE": -13.4, "spread": 0.5}}, "log10_of_the_ideal_gas's_pressure_in_bar_that_half_fills_the_lowest_site": {"25 °C": {"r²SCAN": -0.1, "PBEsol": -5.4, "RPBE": 5.6, "spread": 11.0}, "100 °C": {"r²SCAN": 1.2, "PBEsol": -3.0, "RPBE": 5.8, "spread": 8.8}, "400 °C": {"r²SCAN": 3.8, "PBEsol": 1.5, "RPBE": 6.3, "spread": 4.9}}}, "methods_agree_on_the_sign_of": {"solution_energy": true, "activation_energy_of_permeation": true}, "methods'_spread_as_a_%_of_the_activation_energy_of_diffusion": 7, "by_cell": {"cell 1": {"search": "On the potential, 410 starts, 100 shakes of the lower sites and 497 rough paths gave sites at 191 places over 1 Å apart, and 70 saddles. No saddles were found to join 9 of the paths that were refined, which count by their highest points.", "solution_energy_eV": {"r²SCAN": -0.16, "PBEsol": -0.32, "RPBE": -0.01}, "activation_energy_of_permeation_eV": {"r²SCAN": 0.75, "PBEsol": 0.6, "RPBE": 0.85}, "activation_energy_of_diffusion_eV": {"r²SCAN": 0.91, "PBEsol": 0.92, "RPBE": 0.86}, "r²SCAN": {"lowest_site": {"neighbours_Å": "W 1.89, W 1.90, W 1.94", "charge_e": -0.48, "cell's_moment_μB": {"with_the_guest": 0.0, "glass_alone": 0.0}, "wavenumbers_per_cm": "602, 1274, 1343", "partial_volume_Å³": 2.2, "estimated_change_at_a_relaxed_volume_eV": -0.02, "host's_largest_move_Å": "W 0.13", "without_the_guest": "the glass relaxes back", "atoms_near": "W -1.63 -0.91 0.30; W 0.74 -0.75 -1.58; W 1.06 -0.07 1.62; N -0.76 -2.25 -0.99; W -0.25 1.92 -1.75; W -1.82 1.95 0.66; N 1.11 -2.16 1.37; W 2.48 1.22 -0.42; W 0.78 2.79 0.69; W 2.57 -1.94 -0.05; W -1.83 0.23 2.70"}, "highest_saddle": {"neighbours_Å": "W 1.70, W 1.77, W 1.80", "charge_e": -0.49, "cell's_moment_μB": {"with_the_guest": 0.0, "glass_alone": 0.0}, "wavenumbers_per_cm": "461i, 1690, 2205", "partial_volume_Å³": 3.4, "estimated_change_at_a_relaxed_volume_eV": -0.04, "host's_largest_move_Å": "W 0.20", "without_the_guest": "the glass relaxes back", "atoms_near": "W 0.54 1.35 0.89; W -1.57 -0.75 0.34; W 1.22 -0.90 -0.97; N -0.87 -1.04 -1.56; W 2.61 -0.68 1.39; W -1.93 0.63 -2.33; N 1.84 0.83 2.42; W -2.65 1.67 0.38; W 0.71 1.66 -2.65; W -0.15 -2.79 1.61; W 2.92 1.18 -0.97; W -1.43 1.08 2.82"}, "total_energies_over_the_lowest_site's_on_the_searches'_settings_eV": {"an_even_sample_of_the_places": [["4 W", 0.35], ["4 W", 0.47], ["5 W", 0.47], ["4 W", 0.66], ["4 W", 0.65], ["4 W", 0.65], ["4 W", 0.78], ["1 N, 4 W", 0.94], ["4 W", 0.99], ["4 W", 1.12]], "one_period_of_the_chain": [{"from": "4 W", "site_eV": 0.36, "jump_Å": 2.6, "through": "3 W", "converged_saddle_eV": 0.84}, {"from": "3 W", "site_eV": 0.49, "jump_Å": 0.8, "through": "3 W", "top_eV": 0.48}, {"from": "4 W", "site_eV": 0.42, "jump_Å": 1.7, "through": "3 W", "top_eV": 0.85}, {"from": "4 W", "site_eV": 0.52, "jump_Å": 1.3, "through": "4 W", "top_eV": 0.63}, {"from": "4 W", "site_eV": 0.3, "jump_Å": 2.4, "through": "5 W", "rough_path's_top_eV": 0.58}, {"from": "4 W", "site_eV": 0.34, "jump_Å": 2.2, "through": "3 W", "top_eV": 0.68}, {"from": "4 W", "site_eV": 0.41, "jump_Å": 1.0, "through": "4 W", "top_eV": 0.51}, {"from": "5 W", "site_eV": 0.4, "jump_Å": 1.0, "through": "4 W", "top_eV": 0.43}, {"from": "4 W", "site_eV": 0.35, "jump_Å": 1.7, "through": "3 W", "top_eV": 0.43}, {"from": "3 W", "site_eV": 0.1, "jump_Å": 0.5, "through": "4 W", "top_eV": 0.08}, {"from": "3 W", "site_eV": 0.04, "jump_Å": 0.9, "through": "4 W", "top_eV": 0.22}, {"from": "5 W", "site_eV": 0.2, "jump_Å": 1.7, "through": "3 W", "top_eV": 0.56}, {"from": "4 W", "site_eV": 0.51, "jump_Å": 0.7, "through": "5 W", "top_eV": 0.58}, {"from": "4 W", "site_eV": 0.53, "jump_Å": 1.3, "through": "3 W", "top_eV": 0.8}, {"from": "4 W", "site_eV": 0.65, "jump_Å": 1.3, "through": "3 W", "top_eV": 0.86}, {"from": "4 W", "site_eV": 0.61, "jump_Å": 2.0, "through": "4 W", "top_eV": 0.7}, {"from": "3 W", "site_eV": 0.14, "jump_Å": 1.0, "through": "3 W", "top_eV": 0.38}, {"from": "3 W", "site_eV": 0.4, "jump_Å": 1.4, "through": "3 W", "top_eV": 0.77}, {"from": "4 W", "site_eV": 0.64, "jump_Å": 1.3, "through": "3 W", "top_eV": 0.73}, {"from": "4 W", "site_eV": 0.48, "jump_Å": 0.9, "through": "3 W", "top_eV": 0.56}, {"from": "3 W", "site_eV": 0.53, "jump_Å": 0.5, "saddle": "none on the potential"}, {"from": "3 W", "site_eV": 0.44, "jump_Å": 0.8, "through": "3 W", "top_eV": 0.4}]}}}, "cell 2": {"search": "On the potential, 413 starts, 100 shakes of the lower sites and 597 rough paths gave sites at 194 places over 1 Å apart, and 81 saddles. No saddles were found to join 9 of the paths that were refined, which count by their highest points.", "solution_energy_eV": {"r²SCAN": -0.25, "PBEsol": -0.38, "RPBE": -0.06}, "activation_energy_of_permeation_eV": {"r²SCAN": 0.82, "PBEsol": 0.69, "RPBE": 0.93}, "activation_energy_of_diffusion_eV": {"r²SCAN": 1.07, "PBEsol": 1.07, "RPBE": 0.99}, "r²SCAN": {"lowest_site": {"neighbours_Å": "W 1.87, W 1.87, W 1.94", "charge_e": -0.46, "cell's_moment_μB": {"with_the_guest": 0.0, "glass_alone": 0.0}, "wavenumbers_per_cm": "590, 1299, 1524", "partial_volume_Å³": 1.7, "estimated_change_at_a_relaxed_volume_eV": -0.02, "host's_largest_move_Å": "W 0.19", "without_the_guest": "the glass relaxes back", "atoms_near": "W 1.39 -1.16 -0.45; W 0.44 1.22 1.35; W -1.47 -0.89 -0.90; N 0.49 2.46 -0.36; N -1.81 -1.36 1.18; W -1.46 1.70 -1.38; N 0.79 -0.57 2.45; W 0.40 -0.29 -3.00; W 2.57 1.65 -0.14; W -1.16 -0.61 2.96; W -0.82 -3.06 0.67; W 2.74 -0.40 1.83"}, "highest_saddle": {"neighbours_Å": "W 1.76, W 1.77, W 1.79", "charge_e": -0.54, "cell's_moment_μB": {"with_the_guest": 0.0, "glass_alone": 0.0}, "wavenumbers_per_cm": "805i, 1774, 2028", "partial_volume_Å³": 3.7, "estimated_change_at_a_relaxed_volume_eV": -0.04, "host's_largest_move_Å": "W 0.16", "without_the_guest": "the glass relaxes back", "atoms_near": "W 0.67 -0.70 -1.46; W -0.08 -0.71 1.62; W -0.73 1.63 -0.05; N -1.07 1.05 1.99; W 2.11 1.46 0.23; W -1.94 -1.59 -1.12; W 2.48 -1.67 0.46; W -1.47 1.06 -2.49; W 0.36 -3.07 -0.10; W 1.15 2.11 -2.20; N 0.55 0.34 -3.23"}, "total_energies_over_the_lowest_site's_on_the_searches'_settings_eV": {"an_even_sample_of_the_places": [["3 W", 0.43], ["4 W", 0.67], ["3 W", 0.65], ["4 W", 0.73], ["4 W", 0.86], ["3 W", 0.89], ["4 W", 0.82], ["4 W", 1.07], ["4 W", 1.04], ["4 W", 1.28]], "one_period_of_the_chain": [{"from": "4 W", "site_eV": 0.55, "jump_Å": 1.7, "through": "3 W", "converged_saddle_eV": 1.02}, {"from": "4 W", "site_eV": 0.65, "jump_Å": 1.2, "through": "3 W", "top_eV": 0.77}, {"from": "1 N, 3 W", "site_eV": 0.66, "jump_Å": 1.4, "saddle": "none on the potential"}, {"from": "3 W", "site_eV": 0.07, "jump_Å": 2.8, "through": "3 W", "rough_path's_top_eV": 0.65}, {"from": "3 W", "site_eV": 0.65, "jump_Å": 1.5, "through": "3 W", "top_eV": 0.76}, {"from": "5 W", "site_eV": 0.57, "jump_Å": 2.3, "through": "3 W", "top_eV": 0.85}, {"from": "4 W", "site_eV": 0.37, "jump_Å": 1.1, "through": "4 W", "top_eV": 0.47}, {"from": "5 W", "site_eV": 0.44, "jump_Å": 2.2, "through": "3 W", "top_eV": 0.92}, {"from": "4 W", "site_eV": 0.61, "jump_Å": 1.5, "through": "3 W", "top_eV": 1.05}, {"from": "4 W", "site_eV": 0.79, "jump_Å": 0.8, "through": "5 W", "top_eV": 0.78}, {"from": "4 W", "site_eV": 0.64, "jump_Å": 1.8, "through": "3 W", "top_eV": 0.82}, {"from": "1 N, 3 W", "site_eV": 0.5, "jump_Å": 0.9, "through": "3 W", "top_eV": 0.57}, {"from": "4 W", "site_eV": 0.42, "jump_Å": 0.5, "through": "5 W", "top_eV": 0.47}, {"from": "5 W", "site_eV": 0.48, "jump_Å": 2.0, "through": "3 W", "rough_path's_top_eV": 0.76}, {"from": "4 W", "site_eV": 0.76, "jump_Å": 1.3, "through": "4 W", "top_eV": 0.94}, {"from": "4 W", "site_eV": 0.78, "jump_Å": 1.3, "through": "3 W", "top_eV": 0.94}, {"from": "4 W", "site_eV": 0.65, "jump_Å": 0.9, "through": "4 W", "top_eV": 0.94}, {"from": "4 W", "site_eV": 0.94, "jump_Å": 0.8, "through": "5 W", "top_eV": 0.93}, {"from": "4 W", "site_eV": 0.75, "jump_Å": 1.4, "through": "3 W", "top_eV": 0.97}, {"from": "4 W", "site_eV": 0.83, "jump_Å": 0.6, "through": "5 W", "top_eV": 0.79}, {"from": "4 W", "site_eV": 0.7, "jump_Å": 1.6, "through": "3 W", "top_eV": 0.82}, {"from": "5 W", "site_eV": 0.3, "jump_Å": 1.0, "through": "5 W", "top_eV": 0.34}, {"from": "4 W", "site_eV": 0.35, "jump_Å": 2.5, "through": "3 W", "rough_path's_top_eV": 0.66}, {"from": "3 W", "site_eV": 0.43, "jump_Å": 1.1, "through": "4 W", "top_eV": 0.61}]}}}, "cell 3": {"search": "On the potential, 424 starts, 100 shakes of the lower sites and 366 rough paths gave sites at 185 places over 1 Å apart, and 51 saddles. No saddles were found to join 4 of the paths that were refined, which count by their highest points.", "solution_energy_eV": {"r²SCAN": -0.27, "PBEsol": -0.45, "RPBE": -0.1}, "activation_energy_of_permeation_eV": {"r²SCAN": 0.57, "PBEsol": 0.4, "RPBE": 0.69}, "activation_energy_of_diffusion_eV": {"r²SCAN": 0.84, "PBEsol": 0.84, "RPBE": 0.79}, "r²SCAN": {"lowest_site": {"neighbours_Å": "W 1.88, W 1.94, W 1.96", "charge_e": -0.47, "cell's_moment_μB": {"with_the_guest": 0.0, "glass_alone": 0.0}, "wavenumbers_per_cm": "750, 1132, 1365", "partial_volume_Å³": 1.2, "estimated_change_at_a_relaxed_volume_eV": -0.01, "host's_largest_move_Å": "W 0.07", "without_the_guest": "the glass relaxes back", "atoms_near": "W -1.85 -0.02 0.33; W 0.61 1.84 -0.07; W 0.14 -0.62 -1.86; N 1.75 -1.40 -0.53; W -0.25 -0.92 2.22; W 0.11 -2.74 -0.23; W 2.73 0.34 -0.69; W 1.88 0.95 2.27; W -1.07 1.82 2.26; W 2.28 -1.61 1.59; W -1.89 0.94 -2.43"}, "highest_saddle": {"neighbours_Å": "W 1.85, W 1.87, W 1.88", "charge_e": -0.49, "cell's_moment_μB": {"with_the_guest": 0.0, "glass_alone": 0.0}, "wavenumbers_per_cm": "591i, 1291, 1676", "partial_volume_Å³": 2.5, "estimated_change_at_a_relaxed_volume_eV": -0.03, "host's_largest_move_Å": "W 0.18", "without_the_guest": "the glass relaxes back", "atoms_near": "W 1.20 0.81 1.15; W -0.31 -1.70 -0.71; W -0.66 1.44 -1.02; N -0.22 2.26 0.83; W 1.76 -0.60 -1.68; W -0.30 -1.80 2.00; W -2.32 -0.29 1.38; N -2.57 1.18 -0.07; W -2.77 -0.28 -1.55; W 2.22 -2.27 0.82; W -0.75 -0.53 -3.15"}, "total_energies_over_the_lowest_site's_on_the_searches'_settings_eV": {"an_even_sample_of_the_places": [["1 N, 3 W", 0.25], ["4 W", 0.39], ["3 W", 0.47], ["4 W", 0.64], ["4 W", 0.72], ["4 W", 0.75], ["4 W", 0.96], ["4 W", 0.91], ["4 W", 1.22], ["4 W", 1.29]], "one_period_of_the_chain": [{"from": "4 W", "site_eV": 0.45, "jump_Å": 1.6, "through": "3 W", "converged_saddle_eV": 0.75}, {"from": "4 W", "site_eV": 0.61, "jump_Å": 1.2, "through": "3 W", "top_eV": 0.77}, {"from": "4 W", "site_eV": 0.65, "jump_Å": 0.9, "through": "5 W", "top_eV": 0.67}, {"from": "4 W", "site_eV": 0.53, "jump_Å": 1.8, "through": "1 N, 3 W", "top_eV": 0.71}, {"from": "3 W", "site_eV": 0.26, "jump_Å": 1.8, "through": "3 W", "top_eV": 0.35}, {"from": "3 W", "site_eV": 0.12, "jump_Å": 1.8, "through": "4 W", "top_eV": 0.73}, {"from": "4 W", "site_eV": 0.69, "jump_Å": 0.8, "through": "5 W", "top_eV": 0.72}, {"from": "4 W", "site_eV": 0.71, "jump_Å": 1.5, "through": "4 W", "top_eV": 0.7}, {"from": "4 W", "site_eV": 0.52, "jump_Å": 1.7, "through": "3 W", "top_eV": 0.76}, {"from": "4 W", "site_eV": 0.31, "jump_Å": 0.8, "through": "4 W", "top_eV": 0.33}, {"from": "3 W", "site_eV": 0.31, "jump_Å": 1.3, "through": "4 W", "top_eV": 0.31}, {"from": "3 W", "site_eV": 0.02, "jump_Å": 1.4, "through": "3 W", "top_eV": 0.37}, {"from": "4 W", "site_eV": 0.3, "jump_Å": 1.1, "through": "3 W", "top_eV": 0.44}, {"from": "4 W", "site_eV": 0.35, "jump_Å": 1.3, "through": "3 W", "top_eV": 0.6}]}}}}, "run_times": ["r²SCAN relaxation of the glass alone, in VASP, 3 runs (100 atoms): 250 to 698 s each on 16 vCPUs (AMD EPYC, Intel Xeon).", "a map of the guest's sites and hops on the learned potential PET-MAD-S 1.6, 3 runs (101 atoms): 1,917 to 5,833 s each on 32 vCPUs (AMD EPYC, Intel Xeon).", "r²SCAN single points, relaxations and vibrations at the guest's sites, in VASP, 3 runs (101 atoms): 1,104 to 1,828 s each on 32 vCPUs (AMD EPYC).", "final r²SCAN single point without spin, in VASP, 9 runs (100 to 101 atoms): 711 to 1,253 s each on 32 vCPUs (AMD EPYC).", "final r²SCAN single point with spin, in VASP, 3 runs (100 atoms): 1,905 to 3,419 s each on 32 vCPUs (AMD EPYC, Intel Xeon).", "r²SCAN single points with and without spin, in VASP, 6 runs (101 atoms): 388 to 776 s each on 16 vCPUs (AMD EPYC, Intel Xeon).", "final PBEsol single point without spin, in VASP, 9 runs (100 to 101 atoms): 400 to 647 s each on 32 vCPUs (AMD EPYC, Intel Xeon).", "final RPBE single point without spin, in VASP, 9 runs (100 to 101 atoms): 666 to 983 s each on 32 vCPUs (AMD EPYC, Intel Xeon).", "r²SCAN relaxation of the glass with its guest taken out, in VASP, 6 runs (100 atoms): 372 to 656 s each on 16 vCPUs (AMD EPYC, Intel Xeon).", "r²SCAN single points, saddles and vibrations along the guest's chains of hops, in VASP, 3 runs (101 atoms): 3,006 to 5,478 s each on 32 vCPUs (AMD EPYC, Intel Xeon).", "r²SCAN single points of the guest's gas or crystal, in VASP (2 atoms): 302 s on 16 vCPUs (AMD EPYC).", "PBEsol single points of the guest's gas or crystal, in VASP (2 atoms): 202 s on 16 vCPUs (AMD EPYC).", "RPBE single points of the guest's gas or crystal, in VASP (2 atoms): 217 s on 16 vCPUs (AMD EPYC)."]}